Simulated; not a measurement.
{"step": "Ru(cymene)* + O* → Ru* + cyclo[C(CH(CH3)2)CHCHC(CH3)(O)CHCH]*", "abbreviations": {"cymene": "p-cymene, C10H14"}, "face": "Ru(10-15)", "about": "Part of a network of reactions for the thermal atomic layer deposition of Ru on itself. The slab was cut from the crystal at rev-vdW-DF2's lattice (a = 2.711, c = 4.276 Å), and is 7.2 Å thick, with its lowest 50% of atoms held. It has narrow (0001) terraces, between steps of both close-packed sorts. In rev-vdW-DF2's tests of this slab with Cl, CO and an adatom, a finer k-mesh than the energies' moved an energy of adsorption by up to 0.01 eV (0.6%), a wider cell (where the site was the same) by 0.01 eV (0.6%), and more held layers by 0.13 eV (7.0%), where the percentages are of those energies' mean size.", "method": "Plane-wave PAW DFT in our DFT code. rev-vdW-DF2 made the structures and vibrations, from starts that learned potentials proposed, and r²SCAN+rVV10, optB88-vdW and RPBE are single points on those structures. optB88-vdW is close kin to rev-vdW-DF2, so their agreement shows little, and RPBE has no dispersion, so it binds large fragments too weakly. A star marks what is adsorbed. Each fragment is alone in its cell on a clean face, where a film that grows is crowded and rough. Energies are electronic, with no zero-point energy unless they say so. The slab is Ru100, with its lowest 50 atoms held, in a cell of 1.69 nm² by 25 Å, with a dipole correction. Its k-mesh is 2×2 shifted for structures and 2×2 shifted for energies, which are extrapolated from a Gaussian smearing of 0.2 eV. Each energy had a search for lower electronic states. rev-vdW-DF2's also tested for a magnet, and the other methods have spin only where it found one. Wavenumbers are with the slab held still, so by the reduced mass the stretch of a bond to one of its atoms is too low, by up to about half where that atom is much the lighter. Reactants and products are each at their lowest found, and apart, from runs that aren't among those timed here. Atoms count as bonded within 1.22 times the sum of their covalent radii plus 0.1 Å, and hollows of different stacking aren't told apart.", "search": "The learned potential PET-MAD began 64 scans, and refined the lowest, which it also tried at 24 other places. Another learned potential climbed from 32 copies of the lowest tops. DFT tried 2 of the lowest paths, and a lower one may exist. Moves between sites and conformers are taken to be faster than the step. One calculator jumped between all these structures, which is the likely cause of any warning on its trajectory's energy.", "known_errors": ["Against 15 barriers of small molecules on Ru, Rh, Ir and NiAl, derived from measurements (three are those of functionals that match molecular beams, one of them RPBE), the mean absolute error was 0.41 eV (46% of the mean size) in rev-vdW-DF2, 0.50 (55%) in r²SCAN+rVV10, 0.35 (39%) in optB88-vdW and 0.16 (18%) in RPBE. On average rev-vdW-DF2 put the 7 from the gas 0.56 eV (77%) too low, the 5 splittings on the surface 0.29 eV (31%) too low and the 3 recombinations 0.28 eV (22%) too high. In rev-vdW-DF2, 29 differences between them of over 0.2 eV (0.87 on average) were 58% off, and 86% had the right sign. So rev-vdW-DF2 missed our pass mark (0.2 eV and 25%, with differences under 50% off and 85% right in sign). RPBE met it. Trends between faces are barely tested. No measured case had a halogen, a precursor or a large ligand, or was on Mo or a silicide.", "In all 26 whole reactions that were checked against tabulated enthalpies (of metal halides, carbonyls and RuO₄), all four methods put the way from the gaseous precursor to the film too far uphill, by a mean 1.6 to 1.9 eV a molecule (47% to 57% of the mean size). Their spread doesn't show this error, and how it's shared among the steps is unknown.", "A random 162 steps were searched again on PET-MAD alone, about three times as hard and from another seed. In rev-vdW-DF2 its top was over 0.1 eV lower (about 14% of a typical barrier) in 24, and that much higher in 11. Only 10 of the lower ones were converged saddles that lead to the products, and those were at most 0.5 eV lower.", "As a test of the program alone, VASP made r²SCAN+rVV10 single points on the same structures for 1099 steps of smaller fragments without spin. Its barriers differed from our DFT code's by a mean 0.004 eV (0.6% of their mean size), and by at most 0.03."], "outcome": "On the lowest proposed path DFT couldn't converge this step's saddle, so the barrier is only an estimate, which may be too high or too low. The top is no stationary point: DFT relaxed it with its reacting coordinates held where PET-MAD's path was highest, and with springs on any other bond within the adsorbate that was about to part. Its distances from the slab were held too, as a first relaxation slid away from that point or was otherwise unsound. ", "reaction_energy_eV": {"rev-vdW-DF2": 1.56, "r²SCAN+rVV10": 1.7, "optB88-vdW": 1.57, "RPBE": 1.68, "range": "0.14 eV, 9% of their mean size (0.14 eV without RPBE)", "signs": "agree"}, "in_rev-vdW-DF2": {"apart": {"Ru(cymene)*": "Ru to 5 Ru; C to 1 Ru (×5)", "O*": "O to 2 Ru", "Ru*": "Ru to 5 Ru", "cyclo[C(CH(CH3)2)CHCHC(CH3)(O)CHCH]*": "C to 1 Ru (×5); O to 2 Ru"}, "at_the_top": {"bonds_to_the_slab_Å": {"Ru1–Ru(s)": [2.45, 2.48, 2.5, 2.6, 2.68], "C7–Ru(s)": [2.2], "C9–Ru(s)": [2.29], "C22–Ru(s)": [2.31], "C24–Ru(s)": [2.15], "O26–Ru(s)": [2.1, 2.17]}, "own_bonds_Å": {"C2–C6": 1.53, "C6–C7": 1.52, "C7–C9": 1.46, "C9–C11": 1.43, "C11–C12": 1.53, "C12–C14": 1.53, "C12–C18": 1.53, "C11–C22": 1.46, "C6–C24": 1.51, "C22–C24": 1.44, "C6–O26": 1.45}, "bader_charge_e": -0.94, "bader_charges_e": {"Ru1": -0.05, "C2": 0.02, "C6": 0.48, "C7": -0.14, "C9": -0.13, "C11": -0.06, "C12": 0.07, "C14": 0.01, "C18": 0.01, "C22": -0.14, "C24": -0.14, "O26": -0.97}, "work_function_eV": {"clean": 4.87, "with_it": 4.1}, "d_band_centre_of_the_bonded_atoms_when_clean_eV": -1.46, "largest_move_of_a_slab_atom_Å": 0.24, "wavenumbers_cm-1": "33 62 77 106 118 126 143 174 177 183 190 216 227 231 259 301 324 336 388 418 422 447 501 518 535 556 598 662 713 763 779 833 847 866 870 872 912 938 965 1017 1026 1034 1047 1088 1100 1112 1167 1207 1232 1249 1252 1282 1323 1331 1340 1341 1344 1377 1395 1416 1420 1426 1431 1446 2729 2786 2823 2836 2931 2962 2977 2988 3001 3005 3009 3013 3018 3027", "structure_Å": "Ru1 0.00 0.00 0.52; C2 5.49 -0.60 3.29; H3 5.14 -1.54 3.76; H4 5.20 0.24 3.94; H5 6.58 -0.63 3.20; C6 4.85 -0.44 1.91; C7 5.33 0.79 1.16; H8 6.43 0.94 1.25; C9 4.61 2.05 1.35; H10 5.23 2.95 1.43; C11 3.31 2.08 1.93; C12 2.86 3.27 2.77; H13 3.27 3.05 3.78; C14 1.34 3.41 2.93; H15 0.86 3.60 1.94; H16 0.86 2.52 3.36; H17 1.10 4.26 3.58; C18 3.45 4.62 2.34; H19 4.55 4.62 2.30; H20 3.14 5.41 3.04; H21 3.07 4.91 1.34; C22 2.63 0.80 2.07; H23 1.68 0.79 2.62; C24 3.34 -0.45 1.95; H25 2.90 -1.31 2.47; O26 5.31 -1.52 1.06; Ru(s) -0.60 1.25 -1.50; Ru(s) 0.77 -1.28 -1.49; Ru(s) -1.89 -1.09 -0.67; Ru(s) 1.35 2.22 -0.14; Ru(s) 2.54 -0.19 -0.03; Ru(s) 5.25 -0.32 -0.73; Ru(s) 3.94 2.08 -0.84; Ru(s) 3.98 -2.57 -0.19"}}, "notes": ["Whatever has over nine atoms other than H is in a wider cell than the rest. Each energy is taken against its own cell's clean slab."], "doubts": ["Some of these results are doubtful; see the notes after them."], "notes_on_the_results": {"doubts": ["Ru(cymene)* has a ring that lies on the slab, and holds its Ru by only one carbon, so it's well on the way to splitting."]}, "run_times": ["a search for a fragment's poses with the learned potential PET-MAD (125 atoms): 1,445 s on 16 vCPUs (Intel Xeon).", "a search for a step's saddles with the learned potential PET-MAD (126 atoms): 8,467 s on 16 vCPUs (AMD EPYC).", "rev-vdW-DF2 search for a saddle and its ends in our DFT code, with the learned potential PET-MAD choosing the steps (126 atoms): 7,372 s on 16 vCPUs (Intel Xeon).", "rev-vdW-DF2 relaxation of a slab in our DFT code (100 atoms): 60 s on 16 vCPUs (AMD EPYC).", "rev-vdW-DF2 single point on a slab in our DFT code, with a search for lower electronic states, 3 runs (100 to 126 atoms): 44 to 841 s each on 16 vCPUs (AMD EPYC).", "r²SCAN+rVV10 single point on a slab in our DFT code, with a search for lower electronic states, 2 runs (100 to 126 atoms): 226 to 395 s each on 16 vCPUs (AMD EPYC).", "optB88-vdW single point on a slab in our DFT code, with a search for lower electronic states, 2 runs (100 to 126 atoms): 54 to 110 s each on 16 vCPUs (AMD EPYC, Intel Xeon).", "RPBE single point on a slab in our DFT code, with a search for lower electronic states, 2 runs (100 to 126 atoms): 59 to 75 s each on 16 vCPUs (Intel Xeon).", "searches for saddles and their ends with a learned potential, and not DFT (126 atoms): 30 s on one shared H100.", "rev-vdW-DF2 relaxation of a held top in our DFT code, with the learned potential PET-MAD choosing the steps (126 atoms): 194 s on 16 vCPUs (AMD EPYC).", "rev-vdW-DF2 force constants of an adsorbate by finite differences in our DFT code, 5 runs (126 atoms): 1,038 to 3,605 s each on 16 vCPUs (AMD EPYC, Intel Xeon)."]}